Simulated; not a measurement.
{"formula": "K3LiZr3S8", "space_group": "R-3m", "property": "band gap", "method": {"name": "HSE06, without phonons or spin–orbit coupling, but for the values that name the coupling", "program": "dft", "known_error": "In our tests on 150 semiconductors to which it gave 1 to 4 eV, HSE06 missed the measured gap by 0.3 eV on average, and was up to about 1 eV too narrow in ionic ones."}, "notes": ["Coordinates of k are in the reciprocal axes of the conventional cell."], "structure": {"cell": {"a": 7.566, "c": 22.065}, "sites": [["K", "9d", 0.5, 0, 0.5], ["Li", "3a", 0, 0, 0], ["Zr", "9e", 0.5, 0, 0], ["S", "6c", 0, 0, 0.2669], ["S", "18h", 0.1598, 0.8402, 0.6034]], "relaxed_in": "r²SCAN", "starting_structure": "a calculated one from the Alexandria database"}, "values": {"band_gap_eV": 1.79, "gap_type": "indirect", "valence_top_at": "zone-boundary point k = (0, 0.5, 1)", "conduction_bottom_at": "Γ", "least_direct_gap_eV": 1.9, "least_direct_gap_at": "zone-boundary point k = (0, 0.5, 1)", "band_gap_with_spin_orbit_eV": 1.79}, "ground_state": {"method": "r²SCAN", "program": "dft", "energy_above_hull_meV_per_atom": 28, "band_gap_eV": 1.25, "magnetic_order": "none"}, "notes_on_the_results": {"notes": ["Spin–orbit coupling doesn't change the gap in r²SCAN on this structure, and so is taken not to change HSE06's."]}, "run_times": {"this_property": ["HSE06 single point with band energies (15 atoms, 50 k-points, bands at 2 k-points): 13 s on 16 vCPUs (AMD EPYC).", "r²SCAN+SOC single point with band energies (15 atoms, 25 k-points, with a search for the band edges over many further k-points): 16 s on 16 vCPUs (Intel Xeon).", "Together these used 7.7 vCPU-minutes.", "Of these, the runs added for a study of the band edges with spin–orbit coupling (methods run: r²SCAN+SOC) used 4.3 vCPU-minutes.", "A calculation may also rest on runs that weren't added for it."]}}